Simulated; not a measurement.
{"formula": "ErMoO4Br", "space_group": "P-1", "property": "effective masses", "method": {"name": "r²SCAN without spin–orbit coupling or phonons, as the bare bands' conductivity masses, averaged over each edge's carriers at 300 K", "program": "Our DFT code and BoltzTraP2 26.3.1", "known_error": "We have no test with 4f electrons in the core, and in our tests against HSE06 with spin–orbit coupling, r²SCAN's mean masses were 8% off for the electrons of 12 semiconductors and 13% off for the holes of nine, which were mostly too light."}, "notes": ["A carrier's mass is the harmonic mean over directions.", "The distance to the next band is the least at one k-point, among the states within 0.1 eV of the edge.", "Real 4f levels, which are left out, can lie within the gap, and then take the place of a band edge.", "Values are capped at 50 mₑ. A heavier mass is only rough, and the interpolation's noise can make it far too light.", "Coordinates of k are in the reciprocal axes of the conventional cell.", "The remaining notes are on the crystal's structure and ground state.", "Er is calculated as trivalent, with its 4f electrons held in the core, so their moment and levels are left out. Its PAW file is pslibrary's, regenerated with an added f projector that was set by agreement with VASP.", "The gap in r²SCAN is usually too narrow, but the 4f levels that are left out, above all Pr's and Tb's, can really lie inside a wide gap, and make the real one narrower still."], "caution": "The crystal's structure or ground state is in some doubt; see the notes after the results.", "structure": {"cell": {"a": 6.906, "b": 7.174, "c": 10.743, "alpha": 102.63, "beta": 107.96, "gamma": 95.22}, "sites": [["Er", "2i", 0.1217, 0.3353, 0.2341], ["Er", "2i", 0.1668, 0.0998, 0.7314], ["Mo", "2i", 0.2251, 0.817, 0.1335], ["Mo", "2i", 0.2713, 0.5849, 0.6264], ["O", "2i", 0.0898, 0.0095, 0.1841], ["O", "2i", 0.1483, 0.6289, 0.1988], ["O", "2i", 0.1562, 0.7781, 0.703], ["O", "2i", 0.1544, 0.7364, 0.9576], ["O", "2i", 0.1668, 0.5033, 0.4483], ["O", "2i", 0.2288, 0.393, 0.697], ["O", "2i", 0.463, 0.3458, 0.3318], ["O", "2i", 0.5071, 0.1088, 0.796], ["Br", "2i", 0.2363, -0.0072, 0.478], ["Br", "2i", 0.314, 0.2801, 0.0169]], "relaxed_in": "r²SCAN", "starting_structure": "a calculated one from the Materials Project"}, "values": {"electron_mass_mₑ": 2.0, "electron_masses_by_direction_mₑ": {"at 14° from [1−11]": 1.6, "at 16° from [110]": 2.1, "at 14° from [011]": 2.4}, "electron_density_of_states_mass_mₑ": 1.9, "effective_density_of_conduction_states_at_300_K_per_cm3": 6.4e+19, "conduction_bottom_at": "zone-boundary point k = (0.5, 0, −0.5)", "distance_to_the_next_conduction_band_eV": 0.12, "hole_mass_mₑ": 1.2, "hole_masses_by_direction_mₑ": {"along a": 0.38, "at 7° from b": "over 50", "at 4° from the normal to the ab plane": "over 50"}, "hole_density_of_states_mass_mₑ": 5.8, "effective_density_of_valence_states_at_300_K_per_cm3": 3.5e+20, "valence_top_at": "zone-boundary point k = (0, 0.5, −0.5)", "distance_to_the_next_valence_band_eV": 0.51}, "ground_state": {"method": "r²SCAN", "program": "our DFT code", "energy_above_hull_meV_per_atom": 0, "magnetic_order_without_4f_moments": "none"}, "notes_on_the_results": {"notes": ["Holes, whose edge lies at the zone-boundary point k = (0, 0.5, −0.5): 0.38 mₑ along a, 630 at 7° from b and 2200 at 4° from the normal to the ab plane, with a harmonic mean of 1.15. Their density-of-states mass, with all bands and valleys, is 5.80 mₑ. At the edge's own wavevector, the next band lies 0.64 eV lower. Among the states within 0.1 eV of the edge, that vertical distance falls to about 0.51 eV.", "The remaining notes are on the crystal's structure and ground state.", "Learned potentials relaxed some other structures of this formula and put them higher, and DFT didn't calculate them, so one may still be lower."]}, "run_times": {"this_property": ["Our DFT code, r²SCAN single point with band energies, 5 runs (28 atoms, 24 k-points): from 18 s (bands at 62 k-points) to 71 s (bands at 320 k-points) on 16 vCPUs (AMD EPYC), summing to 3.9 min.", "BoltzTraP2, band interpolation and Boltzmann transport (28 atoms, 6 bands, 593 irreducible k-points): 8 s on 4 vCPUs (AMD EPYC).", "Together these used 62 vCPU-minutes."]}}